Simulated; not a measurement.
{"formula": "CaWO4", "space_group": "I4_1/a", "property": "the optical frequencies, with the atoms that move in each", "method": {"name": "lattice dynamics at Γ, starting from the crystal as relaxed in HSEsol", "program": "our DFT code", "run_in": "HSEsol", "as_run": ["Our DFT code calculated the vibrations at Γ by perturbation theory in HSEsol, for the relaxed crystal. The force constants come from a coarser k-mesh than usual, and are corrected by the change that r²SCAN shows between the two."], "in_general": "The harmonic frequencies at the zone centre of the primitive cell are calculated in the ground state's own method and magnetic order, for a metal or an insulator. They leave out the longitudinal shift, anharmonicity and the rest of the zone, so they can't show that a crystal is stable. Against 15 or more crystals' measurements, r²SCAN's and HSE06's highest frequency was typically 2 or 3% off, more if soft. Our DFT code gives the force constants, or VASP the forces on displaced atoms, from which our own scripts take them. The scripts impose the crystal's symmetry and the acoustic sum rule, and find the modes."}, "notes": ["Our DFT code calculated the vibrations at Γ by perturbation theory in HSEsol, for the relaxed crystal. The force constants come from a coarser k-mesh than usual, and are corrected by the change that r²SCAN shows between the two."], "values": {"lowest_optical_vibration_at_Γ_in_cm⁻¹": 80, "highest_vibration_at_Γ_without_the_longitudinal_shift_in_cm⁻¹": 957}, "structure": {"origin_choice": 2, "cell": {"a": 5.204, "c": 11.204}, "sites": [["Ca", "4a", 0, 0.25, 0.125], ["W", "4b", 0, 0.25, 0.625], ["O", "16f", 0.1552, 0.01, 0.7115]], "relaxed_in": "HSEsol", "starting_structure": "a measured one from the Crystallography Open Database"}, "notes_on_the_results": {"notes": ["Optical vibrations at Γ in cm⁻¹, each with the element that has the largest share of its kinetic energy: 80 (84% W), 120 (×2, 81% W), 141 (×2, 94% O), 178 (58% Ca), 198 (×2, 94% Ca), 204 (×2, 83% Ca), 220 (100% O), 226 (94% Ca), 239 (72% O), 272 (100% O), 285 (×2, 94% O), 310 (×2, 90% O), 337 (96% O), 339 (100% O), 414 (97% O), 415 (×2, 96% O), 444 (97% O), 452 (100% O), 802 (91% O), 813 (×2, 87% O), 818 (×2, 89% O), 860 (87% O), 949 (100% O), 957 (100% O). In a polar crystal these are the transverse frequencies.", "Each element's frequency in cm⁻¹, if one of its atoms moved in every primitive cell, all in step, with the other atoms held, as a root mean square over sites and directions: Ca 204, W 305 and O 542. The root mean square of all the frequencies at Γ, with the three acoustic ones as zero, is 467 cm⁻¹."]}, "run_times": {"this_calculation": ["Our DFT code, HSEsol DFPT Γ-point phonons with their ground state (12 atoms, 32 k-points): 4.1 min on 16 vCPUs (Intel Xeon).", "Our DFT code, r²SCAN DFPT Γ-point phonons with their ground state, 2 runs (12 atoms): 81 s (32 k-points) and 2.9 min (75 k-points) on 16 vCPUs (Intel Xeon).", "Together these used 2.2 vCPU-hours."]}}